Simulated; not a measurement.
{"formula": "LuTaO4", "space_group": "C2/c", "property": "dielectric response", "method": {"name": "r²SCAN perturbation theory, at 0 K", "program": "dft", "known_error": "In our tests against measurements, in r²SCAN, electronic permittivities under 5, in transition metals' compounds, were typically 10% off (4 crystals), and static ones under 20 were 4% off (85, mostly measured at room temperature)."}, "notes": ["The indices and the reflectance, at normal incidence, hold well below the gap and above the vibrations, and the polarisability is by Clausius and Mossotti's relation. A single permittivity is a mean over directions, and the single index and the reflectance follow from the mean electronic permittivity. The principal indices are listed lowest first, and the birefringence is their spread.", "Tensors have x along a and y in the plane of a and b, and a Born tensor is that of the atom at its site's listed position, with a row for each direction of the field. An element's sites are numbered in the structure's order.", "The listed frequencies are harmonic, at Γ and transverse, with each degenerate set given once. Stability away from Γ wasn't calculated.", "The values leave out spin–orbit coupling.", "The remaining notes are on the crystal's structure and ground state.", "In a wide-gap oxide of Ti, V, Nb, Ta, Mo or W, the gap in r²SCAN is typically 0 to 15% below the measured edge of absorption, by our tests."], "structure": {"cell": {"a": 6.919, "b": 10.831, "c": 5.025, "beta": 131.05}, "sites": [["Lu", "4e", 0, 0.1314, 0.25], ["Ta", "4e", 0, 0.6033, 0.25], ["O", "8f", 0.1612, 0.2888, 0.6608], ["O", "8f", 0.246, 0.4684, 0.2173]], "relaxed_in": "r²SCAN", "starting_structure": "a calculated one from the Materials Project"}, "values": {"static_permittivity": 19.2, "electronic_permittivity": 4.41, "ionic_permittivity": 14.8, "refractive_index": 2.1, "principal_refractive_indices": [2.056, 2.062, 2.176], "birefringence": 0.12, "reflectance_below_the_gap": 0.126, "electronic_polarisability_Å3_per_formula_unit": 9.01, "static_permittivity_tensor": [[25.6, 0, -6.3], [0, 13.6, 0], [-6.3, 0, 18.5]], "electronic_permittivity_tensor": [[4.55, 0, -0.24], [0, 4.25, 0], [-0.24, 0, 4.41]], "born_charges_e": [{"site": "Lu", "mean": 4.12, "tensor": [[4.34, 0, 0.02], [0, 3.81, 0], [0.36, 0, 4.2]]}, {"site": "Ta", "mean": 5.58, "tensor": [[5.87, 0, -0.8], [0, 5.42, 0], [-1.23, 0, 5.45]]}, {"site": "O1", "mean": -2.42, "tensor": [[-3.2, 0.9, 0.31], [0.91, -2.51, -0.52], [0.37, -0.43, -1.55]]}, {"site": "O2", "mean": -2.43, "tensor": [[-1.91, 0.22, 0.08], [0.15, -2.11, -0.49], [0.06, -0.57, -3.27]]}], "infrared_active_frequencies_cm-1": [127, 157, 165, 172, 182, 254, 293, 342, 398, 440, 547, 554, 646, 663, 803], "permittivity_that_each_adds": [0.17, 0.06, 4.09, 4.33, 0.52, 1.71, 0.3, 0.78, 0.32, 0.56, 1.0, 0.04, 0.29, 0.59, 0.04], "other_optical_frequencies_cm-1": [103, 106, 123, 167, 175, 195, 234, 323, 340, 345, 384, 427, 455, 491, 676, 678, 717, 824], "highest_polar_longitudinal_frequency_cm-1": 832}, "measured": ["Measured on LuTaO4 (M'-type fergusonite, P2/a, P2/c): electronic permittivity 4.18 (ceramic, 300 K, infrared reflectivity fit).", "Measured on LuTaO4 (M'-type fergusonite, P2/a, P2/c): static permittivity 16.2 (ceramic, 300 K, infrared reflectivity fit)."], "ground_state": {"method": "r²SCAN", "program": "dft", "energy_above_hull_meV_per_atom": 0, "magnetic_order": "none"}, "notes_on_the_results": {"notes": ["Of the 14.8 that the ions add to the mean permittivity, 4.33 comes from the vibration at 172 cm⁻¹ (kinetic energy 53% O, 26% Lu and 22% Ta), 4.09 from that at 165 cm⁻¹ (71% O and 26% Lu) and 1.71 from that at 254 cm⁻¹ (92% O). The lowest vibration that adds 0.1 or more is at 127 cm⁻¹ (53% Lu and 43% Ta), and adds 0.17. The polar vibrations' mean frequency, weighted by what each adds and taken over inverse squares, is 199 cm⁻¹.", "The lowest optical vibration's kinetic energy is 46% Ta and 45% Lu, and the highest one's 98% O.", "The structure's symmetry forbids piezoelectricity."]}, "run_times": {"this_property": ["r²SCAN DFPT Γ-point phonons, permittivity and Born charges with their ground state (12 atoms, 75 k-points, 144-point k-mesh for the field's response in a reduced basis): 2.2 min on 16 vCPUs (AMD EPYC)."]}}